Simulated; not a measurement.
{"material": "amorphous SiO₂/largely crystalline HfO₂ with an oxide layer of 75% Zr and 25% La", "family": "dipole layers between amorphous silica and largely crystalline hafnia", "design": {"dopant": "La", "codopant": "Zr", "share": 75}, "added_cations_1e14_per_cm2": {"La": 1.81, "Zr": 5.44}, "method": "Learned potentials made this structure. NEP89 quenched the two films, and PET-MAD relaxed them, and then, with every mass set to 25 u, melted the middle of the stack at 5000 K, held it at 3200 K for 4.5 ps, cooled it to 1400 K in 9 ps and then to 100 K, and relaxed it. r²SCAN at 500 eV (PAW, Γ point, dipole correction) then relaxed it for up to 12 steps, towards 0.12 eV/Å. Atoms tagged 0 stayed where the potentials put them, and those tagged 2 moved as one body. The undoped stacks' and crystalline oxides' values were calculated beforehand in the DFT code, with the same PAW files. A threshold shift is the vacuum step of a blank, which is the same stack with a layer of HfO₂, less this stack's.", "check_against_measurements": "This method missed its check: for six elements, differences between mean shifts were 0.32 V off, where 0.25 was allowed and predicting no change gives 0.44. That supports a large change's direction, and not its size. The other quantities are unchecked. No measured shift was compared for Zr.", "limits": "There is no silicon channel, gate metal or fixed charge, and the layer was put at the interface by hand. The potentials have no explicit long-range electrostatics. PET-MAD's energies favour large dipoles more than r²SCAN's do, so it probably exaggerates differences between layers. The slab's free faces can set its gap. The melt's height is fixed by an assumed volume for each oxide, which the added thickness mostly repeats.", "note": "This is one small glass. Its step scatters from glass to glass by 0.6 to 1.2 V, depending on the layer, so only the mean of many is a prediction. A state's shares are as the DFT code divides it among the atoms, and another division would give other shares.", "zero_of_the_shifts": "The blank only adds HfO₂ to HfO₂, which should shift nothing, yet its vacuum step lies 0.26 ± 0.05 V from that of the stack with no layer, for an unknown cause. So the zero of these shifts is unsure by about that much, and those from the blank were mostly more negative than the measured ones. This layer's mean shift is negative from the blank and positive from the stack with no layer, so the calculation doesn't show which way it moves a threshold.", "threshold_shift_of_all_cells_V": {"mean": -0.254, "standard_error": 0.067, "cells": 128, "mean_from_the_stack_with_no_layer": 0.01}, "r2SCAN": {"vacuum_step_hafnia_less_silica_eV": -1.497, "slab_gap_eV": 4.407, "highest_filled_state_shares": {"Si": 0.03, "O": 0.94, "Hf": 0.01, "Zr": 0.0, "La": 0.03}, "lowest_empty_state_shares": {"Si": 0.0, "O": 0.38, "Hf": 0.56, "Zr": 0.06, "La": 0.0}, "threshold_shift_V": 0.105, "largest_force_left_eV_per_angstrom": 0.073, "dopants": {"La": {"effective_coordination_number": 5.22, "oxygen_bond_angstrom": 2.434, "share_of_its_oxygens_on_Si": 0.25, "share_of_its_oxygens_on_Hf": 0.67}, "Zr": {"effective_coordination_number": 5.04, "oxygen_bond_angstrom": 2.063, "share_of_its_oxygens_on_Si": 0.31, "share_of_its_oxygens_on_Hf": 0.69}}, "Si_O_Si_bridges": 41, "oxygens_on_one_Si": 14, "O_O_bonds": 0}, "structure_from_the_learned_potentials": {"cell_angstrom": [10.5, 10.5, 29.0], "elements": "Si O O O O O O O O O Si Si O Si O O O O O Si O O Si Si Si O O Si O O O O O Si Si Si Si O O O Si O Si O O Si O Si O O O O O O O Si Si O O Si O Si Si O O Si O O O O O Si Hf Hf O Hf Hf O O O Hf O Hf O O O O O O O O O O O Hf Hf O O O O O O O O O O O Hf O O O Hf O Hf Hf O Hf O O Hf O Hf Hf O O Hf O O Hf O O Hf Hf O Hf O O O Hf O Hf O O Hf O O O O Zr Zr La O Zr Zr O O O O Zr O O O Zr O O O La", "tags": "01001000000011111010000110011010001111010101011010101011001001100001111011121212221222222221112211222112122112121211121212221112211121211112122111111111111111111111111", "positions_angstrom": [[1.001, 0.464, 6.118], [0.828, 10.126, 12.521], [0.733, 9.462, 5.492], [10.414, 1.648, 5.777], [0.529, 9.098, 10.063], [9.079, 9.995, 8.456], [3.467, 5.588, 7.331], [7.79, 6.24, 5.13], [2.524, 7.428, 5.505], [0.857, 7.606, 7.443], [3.625, 1.691, 6.582], [9.263, 5.832, 5.713], [4.799, 2.769, 15.317], [5.487, 1.714, 11.79], [3.633, 7.781, 16.152], [5.896, 5.718, 11.661], [3.994, 6.352, 13.459], [1.061, 4.887, 7.68], [1.551, 7.665, 12.271], [0.24, 6.236, 8.073], [2.949, 3.075, 7.069], [9.174, 3.035, 7.81], [0.988, 7.881, 5.841], [5.38, 6.771, 12.775], [1.197, 4.716, 10.367], [4.939, 6.402, 5.182], [7.831, 2.153, 5.752], [9.718, 2.219, 10.68], [0.469, 6.083, 9.709], [4.55, 7.909, 7.263], [4.842, 1.562, 10.282], [6.599, 3.22, 7.81], [0.977, 0.293, 7.724], [2.572, 4.368, 7.943], [4.405, 3.469, 16.756], [0.089, 10.311, 9.035], [6.937, 4.531, 11.357], [7.209, 9.052, 10.297], [10.41, 6.859, 5.121], [6.516, 0.592, 12.252], [3.802, 6.824, 6.298], [8.264, 2.268, 9.949], [9.294, 2.764, 6.186], [7.505, 4.621, 9.804], [5.089, 1.95, 5.914], [5.656, 8.527, 10.49], [2.527, 4.193, 9.536], [7.906, 3.385, 8.787], [6.179, 3.181, 11.756], [3.947, 0.714, 7.816], [4.319, 1.691, 12.993], [9.305, 6.053, 7.337], [0.12, 1.093, 9.998], [6.349, 5.993, 7.292], [1.857, 4.857, 11.821], [4.213, 1.4, 14.585], [7.565, 9.588, 8.786], [6.233, 4.165, 5.356], [9.516, 8.179, 12.152], [6.339, 5.727, 5.686], [6.504, 0.295, 8.56], [4.955, 0.463, 9.084], [0.496, 8.758, 11.691], [2.498, 0.951, 5.671], [7.126, 8.416, 7.767], [6.422, 2.822, 6.223], [9.533, 4.225, 5.461], [8.187, 4.829, 12.398], [5.584, 7.193, 9.557], [10.494, 3.641, 10.461], [4.598, 9.562, 9.826], [5.906, 7.376, 7.998], [1.168, 3.296, 16.088], [8.602, 2.928, 19.808], [8.942, 7.243, 15.147], [8.808, 7.09, 23.451], [5.235, 8.4, 19.64], [1.805, 8.345, 21.866], [10.37, 5.562, 13.492], [1.808, 0.37, 22.061], [3.557, 9.757, 22.35], [5.307, 8.345, 21.868], [2.514, 6.273, 16.954], [0.06, 5.941, 23.874], [3.557, 3.134, 23.821], [8.808, 5.618, 22.064], [0.058, 8.38, 23.823], [5.306, 3.094, 21.865], [7.053, 3.133, 23.82], [7.057, 8.383, 23.826], [3.559, 0.694, 23.875], [0.583, 7.074, 17.127], [5.556, 3.193, 17.902], [2.294, 1.556, 19.221], [3.558, 4.506, 22.35], [0.058, 9.755, 22.352], [9.767, 4.001, 15.743], [7.58, 9.107, 16.363], [0.058, 3.132, 23.819], [7.056, 0.693, 23.879], [1.808, 3.095, 21.865], [5.294, 9.515, 17.974], [0.098, 7.122, 19.869], [3.558, 5.943, 23.877], [7.628, 1.368, 19.256], [8.807, 8.345, 21.868], [5.309, 0.369, 22.06], [9.712, 8.623, 16.291], [10.401, 2.051, 19.683], [5.306, 5.62, 22.061], [10.476, 4.479, 20.208], [7.057, 9.756, 22.354], [1.279, 4.574, 17.925], [1.809, 7.09, 23.448], [7.155, 10.467, 17.872], [2.947, 2.873, 17.014], [0.683, 0.613, 18.569], [8.806, 0.369, 22.065], [3.515, 4.316, 20.143], [5.308, 1.841, 23.448], [7.103, 9.201, 19.977], [8.807, 1.841, 23.45], [5.307, 7.091, 23.45], [7.056, 5.944, 23.874], [2.967, 6.939, 18.868], [3.144, 9.664, 16.341], [9.32, 9.802, 18.083], [0.058, 0.693, 23.875], [1.809, 1.842, 23.448], [7.032, 4.317, 20.238], [0.2, 9.668, 20.192], [1.867, 8.288, 19.738], [7.056, 4.506, 22.35], [0.486, 1.523, 16.81], [0.058, 4.506, 22.349], [8.61, 7.176, 18.187], [7.242, 1.366, 16.532], [2.014, 5.173, 15.271], [9.051, 8.463, 19.686], [1.81, 5.62, 22.058], [1.734, 3.334, 19.703], [3.554, 8.384, 23.82], [8.807, 3.095, 21.866], [1.987, 6.05, 13.317], [1.318, 9.302, 15.53], [4.269, 5.102, 17.06], [9.531, 10.174, 14.912], [6.639, 7.017, 13.805], [0.765, 0.431, 14.285], [7.874, 3.356, 16.35], [7.342, 0.311, 14.319], [0.801, 2.543, 14.21], [5.312, 4.682, 19.281], [8.746, 6.741, 13.256], [6.887, 4.952, 16.02], [9.536, 2.019, 12.262], [2.032, 9.556, 18.071], [8.753, 4.073, 18.155], [9.571, 3.57, 13.591], [4.93, 0.057, 15.213], [3.556, 9.295, 20.288], [2.708, 0.912, 15.039], [10.072, 5.696, 18.463], [8.019, 2.653, 14.412], [5.739, 6.622, 18.921], [5.235, 8.199, 11.995], [6.343, 7.043, 16.288]]}, "structure_after_r2SCAN": {"cell_angstrom": [10.5, 10.5, 29.0], "elements": "Si O O O O O O O O O Si Si O Si O O O O O Si O O Si Si Si O O Si O O O O O Si Si Si Si O O O Si O Si O O Si O Si O O O O O O O Si Si O O Si O Si Si O O Si O O O O O Si Hf Hf O Hf Hf O O O Hf O Hf O O O O O O O O O O O Hf Hf O O O O O O O O O O O Hf O O O Hf O Hf Hf O Hf O O Hf O Hf Hf O O Hf O O Hf O O Hf Hf O Hf O O O Hf O Hf O O Hf O O O O Zr Zr La O Zr Zr O O O O Zr O O O Zr O O O La", "tags": "01001000000011111010000110011010001111010101011010101011001001100001111011121212221222222221112211222112122112121211121212221112211121211112122111111111111111111111111", "positions_angstrom": [[1.001, 0.464, 6.118], [1.113, 10.468, 12.334], [0.733, 9.462, 5.492], [10.414, 1.648, 5.777], [0.664, 9.226, 9.993], [9.079, 9.995, 8.456], [3.467, 5.588, 7.331], [7.79, 6.24, 5.13], [2.524, 7.428, 5.505], [0.857, 7.606, 7.443], [3.625, 1.691, 6.582], [9.263, 5.832, 5.713], [4.858, 3.26, 15.09], [5.517, 1.958, 11.617], [3.695, 8.293, 15.926], [5.897, 5.845, 11.587], [4.117, 6.472, 13.484], [1.061, 4.887, 7.68], [1.746, 7.97, 12.177], [0.24, 6.236, 8.073], [2.949, 3.075, 7.069], [9.174, 3.035, 7.81], [0.988, 7.881, 5.841], [5.452, 6.904, 12.721], [1.228, 4.762, 10.402], [4.939, 6.402, 5.182], [7.831, 2.153, 5.752], [9.725, 2.251, 10.77], [0.446, 6.072, 9.707], [4.55, 7.909, 7.263], [4.874, 1.777, 10.121], [6.599, 3.22, 7.81], [0.977, 0.293, 7.724], [2.572, 4.368, 7.943], [4.458, 3.962, 16.532], [0.082, 10.384, 9.013], [7.015, 4.749, 11.238], [7.197, 9.059, 10.297], [10.41, 6.859, 5.121], [6.458, 0.761, 12.069], [3.802, 6.824, 6.298], [8.286, 2.359, 10.018], [9.294, 2.764, 6.186], [7.562, 4.726, 9.679], [5.089, 1.95, 5.914], [5.61, 8.618, 10.47], [2.475, 4.13, 9.528], [7.906, 3.385, 8.787], [6.336, 3.355, 11.626], [3.947, 0.714, 7.816], [4.361, 2.096, 12.794], [9.305, 6.053, 7.337], [0.086, 1.198, 9.946], [6.349, 5.993, 7.292], [2.013, 5.06, 11.761], [4.267, 1.874, 14.39], [7.565, 9.588, 8.786], [6.233, 4.165, 5.356], [9.69, 8.594, 12.109], [6.339, 5.727, 5.686], [6.504, 0.295, 8.56], [4.966, 0.544, 9.066], [0.694, 9.064, 11.631], [2.498, 0.951, 5.671], [7.126, 8.416, 7.767], [6.422, 2.822, 6.223], [9.533, 4.225, 5.461], [8.292, 5.173, 12.179], [5.525, 7.277, 9.546], [10.524, 3.704, 10.771], [4.576, 9.7, 9.87], [5.906, 7.376, 7.998], [1.208, 3.808, 15.87], [8.658, 3.531, 19.539], [9.048, 7.714, 14.969], [8.863, 7.734, 23.183], [5.269, 8.976, 19.38], [1.859, 8.988, 21.598], [10.468, 5.935, 13.251], [1.862, 1.013, 21.793], [3.612, 10.4, 22.082], [5.362, 8.988, 21.6], [2.597, 6.812, 16.763], [0.115, 6.584, 23.606], [3.612, 3.777, 23.553], [8.862, 6.261, 21.797], [0.112, 9.024, 23.555], [5.36, 3.738, 21.597], [7.108, 3.776, 23.552], [7.111, 9.026, 23.558], [3.613, 1.337, 23.607], [0.676, 7.637, 16.926], [5.574, 3.67, 17.7], [2.351, 2.158, 18.97], [3.612, 5.149, 22.082], [0.112, 10.399, 22.085], [9.81, 4.482, 15.419], [7.652, 9.658, 16.111], [0.112, 3.776, 23.551], [7.111, 1.337, 23.611], [1.862, 3.739, 21.597], [5.345, 10.068, 17.714], [0.158, 7.742, 19.626], [3.613, 6.586, 23.609], [7.747, 1.945, 18.971], [8.861, 8.988, 21.6], [5.364, 1.013, 21.793], [9.823, 9.158, 16.045], [10.473, 2.681, 19.424], [5.361, 6.263, 21.794], [10.524, 5.108, 19.962], [7.111, 10.399, 22.087], [1.334, 5.122, 17.701], [1.863, 7.733, 23.18], [7.21, 11.018, 17.607], [2.988, 3.375, 16.74], [0.734, 1.208, 18.335], [8.861, 1.012, 21.798], [3.568, 4.937, 19.882], [5.362, 2.484, 23.18], [7.146, 9.787, 19.698], [8.862, 2.484, 23.182], [5.361, 7.734, 23.183], [7.11, 6.587, 23.607], [3.053, 7.554, 18.648], [3.208, 10.185, 16.101], [9.401, 10.346, 17.815], [0.112, 1.336, 23.607], [1.863, 2.486, 23.18], [7.103, 4.927, 19.959], [0.249, 10.293, 19.937], [1.923, 8.904, 19.482], [7.11, 5.15, 22.082], [0.49, 2.046, 16.556], [0.113, 5.15, 22.081], [8.649, 7.73, 17.97], [7.305, 1.908, 16.279], [2.023, 5.673, 15.138], [9.102, 9.055, 19.43], [1.865, 6.264, 21.79], [1.788, 3.927, 19.458], [3.608, 9.027, 23.552], [8.861, 3.738, 21.598], [2.114, 6.338, 13.181], [1.367, 9.819, 15.305], [4.305, 5.593, 16.872], [9.617, 10.637, 14.638], [6.762, 7.25, 13.639], [0.826, 0.931, 13.999], [7.925, 3.884, 16.107], [7.471, 0.857, 14.071], [0.945, 3.058, 13.972], [5.362, 5.242, 19.0], [8.861, 7.122, 13.108], [6.886, 5.457, 15.912], [9.568, 1.994, 12.365], [2.083, 10.155, 17.826], [8.868, 4.628, 17.866], [9.672, 3.958, 13.347], [4.994, 0.552, 15.03], [3.61, 9.916, 20.027], [2.755, 1.394, 14.822], [10.132, 6.286, 18.236], [8.02, 3.217, 14.16], [5.78, 7.199, 18.651], [5.154, 8.31, 11.959], [6.43, 7.598, 16.098]]}, "run_times": ["melt and quench of 2 cells with the learned potential PET-MAD, 64 runs (167 atoms): 2,457 to 5,868 s each on 4 vCPUs (AMD EPYC, Intel Xeon).", "r²SCAN relaxation, 128 runs (167 atoms): 83 to 925 s each on 16 vCPUs (AMD EPYC, Intel Xeon).", "HSE06 single point, 4 runs (167 atoms): 431 to 597 s each on 16 vCPUs (AMD EPYC)."]}